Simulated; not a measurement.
{"formula": "Fe15Ge8O36", "space_group": "P-1", "property": "effective masses", "method": {"name": "r²SCAN+U without spin–orbit coupling or phonons, as the bare bands' conductivity masses, averaged over each edge's carriers at 300 K", "program": "The DFT code and BoltzTraP2 26.3.1"}, "notes": ["A carrier's mass is the harmonic mean over directions.", "The distance to the next band is the least at one k-point, among the states within 0.1 eV of the edge.", "The moments are held in their order, which a real crystal may have lost at 300 K. Another order, even of nearly the same energy, can halve or double a heavy mass.", "Values are capped at 50 mₑ. A heavier mass is only rough, and the interpolation's noise can make it far too light.", "These masses can depend strongly on the U, and with the same U two codes differed by a quarter in one of our tests. Real carriers in such a crystal may hop as small polarons, which are left out.", "The remaining notes are on the crystal's structure and ground state.", "In our tests on oxides, the gap in r²SCAN with a U missed measured ones by 0.5 eV on average, and was about as often too wide as too narrow.", "r²SCAN+U can choose the wrong magnetic order, or give one to a crystal that really has none."], "caution": "Some of these results are doubtful; see the notes after them.", "structure": {"cell": {"a": 7.835, "b": 9.008, "c": 10.486, "alpha": 65.99, "beta": 81.51, "gamma": 79.33}, "sites": [["Fe", "1a", 0, 0, 0], ["Fe", "2i", 0.037, 0.7637, 0.8025], ["Fe", "2i", 0.1651, 0.727, 0.4849], ["Fe", "2i", 0.1896, 0.0461, 0.488], ["Fe", "2i", 0.1907, 0.3883, 0.4881], ["Fe", "2i", 0.2544, 0.0891, 0.7503], ["Fe", "2i", 0.3088, 0.4382, 0.9994], ["Fe", "2i", 0.3374, 0.7761, 0.0067], ["Ge", "2i", 0.0084, 0.4102, 0.8067], ["Ge", "2i", 0.317, 0.0225, 0.1774], ["Ge", "2i", 0.4764, 0.7487, 0.6943], ["Ge", "2i", 0.4787, 0.4093, 0.6917], ["O", "2i", 0.0247, 0.5077, 0.6188], ["O", "2i", 0.0467, 0.8583, 0.6052], ["O", "2i", 0.0905, 0.1851, 0.5974], ["O", "2i", 0.1103, 0.2082, 0.8589], ["O", "2i", 0.1112, 0.5347, 0.8581], ["O", "2i", 0.1446, 0.885, 0.8701], ["O", "2i", 0.1987, 0.2226, 0.1249], ["O", "2i", 0.2025, 0.5852, 0.1092], ["O", "2i", 0.2232, 0.9122, 0.1091], ["O", "2i", 0.2785, 0.9364, 0.3607], ["O", "2i", 0.3072, 0.5857, 0.3874], ["O", "2i", 0.3064, 0.2554, 0.3759], ["O", "2i", 0.3638, 0.9474, 0.6288], ["O", "2i", 0.3624, 0.3017, 0.6362], ["O", "2i", 0.3842, 0.6217, 0.6347], ["O", "2i", 0.4566, 0.6562, 0.8791], ["O", "2i", 0.459, 0.9737, 0.868], ["O", "2i", 0.4676, 0.3309, 0.8743]], "relaxed_in": "r²SCAN+U (U = 2.5 eV on Fe)", "starting_structure": "a calculated one from the Materials Project"}, "values": {"electron_mass_mₑ": "over 50", "electron_masses_by_direction_mₑ": {"at 2° from b": "over 50", "at 13° from [10−1]": "over 50", "at 22° from [1−11]": "over 50"}, "electron_density_of_states_mass_mₑ": 15, "effective_density_of_conduction_states_at_300_K_per_cm3": 1.4e+21, "distance_to_the_next_conduction_band_of_its_spin_eV": 0.02, "hole_mass_mₑ": "over 50", "hole_masses_by_direction_mₑ": {"along b": 25, "at 14° from [10−1]": "over 50", "at 19° from [1−11]": "over 50"}, "hole_density_of_states_mass_mₑ": 10, "effective_density_of_valence_states_at_300_K_per_cm3": 8.5e+20, "distance_to_the_next_valence_band_of_its_spin_eV": 0.09}, "ground_state": {"method": "r²SCAN+U", "program": "dft", "energy_above_hull_meV_per_atom": 19, "magnetic_order": "antiferromagnetic"}, "notes_on_the_results": {"notes": ["Electrons: 54 mₑ at 2° from b, 410 at 13° from [10−1] and 590 at 22° from [1−11], with a harmonic mean of 130. Their density-of-states mass, with all bands and valleys, is 14.5 mₑ. At the edge's own wavevector, the next band of its spin lies 0.03 eV higher. Among the states within 0.1 eV of the edge, that vertical distance falls to about 0.02 eV.", "Holes: 25.2 mₑ along b, 590 at 14° from [10−1] and 26000 at 19° from [1−11], with a harmonic mean of 72. Their density-of-states mass, with all bands and valleys, is 10.5 mₑ. At the edge's own wavevector, the next band of its spin lies 0.12 eV lower. Among the states within 0.1 eV of the edge, that vertical distance falls to about 0.09 eV.", "The magnetic cell is twice as large as the crystal's primitive cell. That folds the bands, so the next band can be the same one, brought from another wavevector."], "on_the_method": {"known_error": "We have no test on magnets or on bands as narrow as its electrons' and holes', whose masses depend strongly on the functional and the U, and whose real carriers often hop as small polarons."}}, "run_times": {"this_property": ["r²SCAN+U single point with band energies, 8 runs (118 atoms, 32 k-points, spin-polarised): from 6.1 min (bands at 40 k-points) to 14 min (bands at 108 k-points) on 16 vCPUs (AMD EPYC), summing to 90 min.", "BoltzTraP2, band interpolation and Boltzmann transport (118 atoms, 62 bands, 31 irreducible k-points): 7 s on 4 vCPUs (AMD EPYC).", "Together these used 24 vCPU-hours."]}}